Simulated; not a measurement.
{"formula": "PaBrCl4", "space_group": "Pnnm", "property": "electric field gradients and quadrupole couplings", "method": {"name": "r²SCAN+rVV10", "program": "dft", "known_error": "In our tests on 74 crystals, 83 quadrupole couplings of various elements lay typically 10% from the measured ones, and within 25% four times in five, though small ones can be far off."}, "notes": ["The gradients are for atoms at rest. Vzz is the tensor's principal value of largest size. A coupling is the size of eQVzz/h, for the isotope's tabulated quadrupole moment Q (Stone, IAEA, INDC(NDS)-0833, 2021). A site's number counts its element's sites in the structure's order. The gradients are calculated with harder PAW data than usual, which can change the gradients at elements other than Pa by about a tenth.", "Spin–orbit coupling is left out, which can move the gradients at and beside Pa. In our tests it moved some heavy elements' by next to nothing, and Bi's in Bi₂Se₃ by over half.", "The remaining notes are on the crystal's structure and ground state.", "Few compounds of Pa have been made, so a missing competing phase is likelier than usual.", "Where empty 5f levels set the gap, that in r²SCAN+rVV10 can be far narrower than a hybrid functional's, and we haven't tested it against measurement.", "With spin–orbit coupling a gap in r²SCAN+rVV10 is usually too narrow, so it needn't be nearer the real one than the gap without."], "caution": "Some of these results are doubtful; see the notes after them.", "structure": {"cell": {"a": 6.904, "b": 10.916, "c": 5.714}, "sites": [["Pa", "2a", 0, 0, 0], ["Br", "2b", 0, 0, 0.5], ["Cl", "4g", 0.1791, 0.1982, 0], ["Cl", "4g", 0.3132, 0.8875, 0]], "relaxed_in": "r²SCAN+rVV10", "starting_structure": "a calculated one from the Alexandria database"}, "values": {"sites": {"Pa": {"Vzz_1e21_V_per_m2": 51.4, "asymmetry": 0.03, "Vzz_axis": "along c"}, "Br": {"Vzz_1e21_V_per_m2": 21.6, "asymmetry": 0.02, "isotope": "79Br", "quadrupole_coupling_size_MHz": 161, "highest_NQR_line_MHz": 80.4}, "Cl1": {"Vzz_1e21_V_per_m2": -3.47, "asymmetry": 0.89, "isotope": "35Cl", "quadrupole_coupling_size_MHz": 6.86, "highest_NQR_line_MHz": 3.85}, "Cl2": {"Vzz_1e21_V_per_m2": -3.5, "asymmetry": 0.82, "isotope": "35Cl", "quadrupole_coupling_size_MHz": 6.92, "highest_NQR_line_MHz": 3.83}}}, "ground_state": {"method": "r²SCAN+rVV10", "program": "dft", "energy_above_hull_meV_per_atom": 76, "magnetic_order": "none"}, "notes_on_the_results": {"notes": ["Where the asymmetry is near 1, Vzz's sign and axis say little.", "The remaining notes are on the crystal's structure and ground state.", "The crystal's relaxation began in space group P2_1/c with 12 atoms in the primitive cell, and ended within 0.03 Å of the higher symmetry of space group Pnnm."]}, "run_times": {"this_property": ["r²SCAN+rVV10 single point with electric field gradients (12 atoms, 108 k-points, 800 eV cutoff): 35 s on 16 vCPUs (AMD EPYC)."]}}